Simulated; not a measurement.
{"material": "amorphous Nb₀.₅Zr₀.₅O₁.₃₇N₀.₅₉ on monolayer WSe₂", "family": "amorphous insulators on monolayer channels", "design": {"channel": "WSe2", "host": "Nb", "guest": "Zr", "share": 0.5, "nitrogen": 0.3}, "what": "one cell of amorphous Nb₀.₅Zr₀.₅O₁.₃₇N₀.₅₉", "formula": "Nb17Zr17N19O48", "method": "Quenched from the melt with the learned potential PET-MAD, which also gave the vibrations, and relaxed with its cell in r²SCAN (our DFT code). The gap with vibrations is from one snapshot, so its difference from the gap at rest is noisy. A gap is at Γ. It passes over one filled level for every 20 anions, and up to as many empty ones that are spread over fewer than ten atoms. The optical permittivity is from r²SCAN in VASP.", "check_against_measurements": {"summary": "This method failed its check, against 20 barriers for holes by photoemission on MoS₂ and WS₂ of one or more layers. A change of insulator was 1.31 eV off (root mean square), where 0.5 was allowed and predicting no change gives 1.28. The values were 1.0 eV off, and the worst, one each of TiO₂ and ZnO, 2.5 eV. Three changes of channel on silica were 0.95 eV off, against 0.57. Six conduction edges by internal photoemission were from 0.4 eV too low to 1.4 eV too high. These figures are from before hydrogen was tethered to the anions in the melt. The channel's gap, which the barrier for electrons subtracts, is unchecked, as are the density, the permittivity and the bonds.", "properties": {}}, "caveats": ["By our own rule, a cell is partly crystallised if its cations' strongest Bragg peak is over half a perfect crystal's. Glassy ones have 0.15 to 0.4 of it, and some lie between.", "The hybrid's gaps of these glasses can miss those of real films by about 2 eV either way. Silica's is 9.9 eV against a measured 8.9 (Afanas'ev and Stesmans, 2000)."], "quench_ps": 14.4, "partly_crystallised": false, "gap_ev": {"r2scan": 2.434, "hse06": 3.228, "dielectric_dependent_pbe0": 3.587, "dielectric_dependent_pbe0_with_vibrations": 3.618}, "cations": {"Nb": {"anions_around": 5.706, "median_bond_angstrom": 2.005}, "Zr": {"anions_around": 6.176, "median_bond_angstrom": 2.144}}, "largest_force_left_ev_angstrom": 0.036, "structure_from_learned_potential": {"lattice_angstrom": [[11.472, 0.0, 0.0], [0.0, 11.472, 0.0], [0.0, 0.0, 11.472]], "sites_fractional": [["O", 0.6577, 0.6677, 0.2773], ["Nb", 0.4422, 0.2055, 0.2968], ["Nb", 0.1126, 0.0094, 0.5671], ["O", 0.3183, 0.0797, 0.7684], ["Nb", 0.3463, 0.9178, 0.3765], ["N", 0.919, 0.5964, 0.469], ["O", 0.6265, 0.1624, 0.2842], ["Nb", 0.5313, 0.8391, 0.9049], ["O", 0.2591, 0.5802, 0.7508], ["O", 0.809, 0.6336, 0.8955], ["Zr", 0.9635, 0.1886, 0.3376], ["N", 0.6924, 0.8707, 0.4768], ["O", 0.8604, 0.2551, 0.197], ["O", 0.8346, 0.8801, 0.6497], ["O", 0.2834, 0.9524, 0.5315], ["Zr", 0.5445, 0.6279, 0.6754], ["O", 0.7166, 0.6551, 0.6726], ["O", 0.4817, 0.469, 0.6936], ["Zr", 0.5882, 0.7433, 0.4192], ["O", 0.1352, 0.831, 0.147], ["N", 0.2622, 0.7791, 0.3553], ["Nb", 0.6326, 0.0095, 0.3616], ["N", 0.5915, 0.5402, 0.4773], ["O", 0.3159, 0.4624, 0.5139], ["N", 0.035, 0.6347, 0.0153], ["O", 0.7078, 0.0817, 0.5175], ["O", 0.046, 0.1459, 0.914], ["O", 0.097, 0.6148, 0.2791], ["O", 0.954, 0.074, 0.5418], ["O", 0.4631, 0.0874, 0.4163], ["Zr", 0.1365, 0.0147, 0.1863], ["Zr", 0.8768, 0.9211, 0.4798], ["Zr", 0.1823, 0.6431, 0.8972], ["N", 0.5, 0.353, 0.3617], ["O", 0.8344, 0.0307, 0.3427], ["O", 0.0676, 0.3145, 0.3901], ["O", 0.0394, 0.4986, 0.8208], ["Zr", 0.2301, 0.6875, 0.1953], ["O", 0.2333, 0.3278, 0.8376], ["Nb", 0.9261, 0.5297, 0.9576], ["O", 0.5975, 0.4969, 0.1449], ["O", 0.9463, 0.2295, 0.7165], ["N", 0.7277, 0.087, 0.7414], ["N", 0.1989, 0.1524, 0.5602], ["Zr", 0.2131, 0.3101, 0.474], ["Nb", 0.5249, 0.3785, 0.541], ["N", 0.1378, 0.8171, 0.891], ["O", 0.2823, 0.6367, 0.0352], ["Zr", 0.7016, 0.6483, 0.1093], ["Nb", 0.8406, 0.9085, 0.209], ["O", 0.8526, 0.2811, 0.4518], ["Zr", 0.0012, 0.8175, 0.0153], ["Zr", 0.816, 0.2074, 0.6105], ["O", 0.7297, 0.4294, 0.3162], ["Nb", 0.6568, 0.966, 0.6401], ["O", 0.0764, 0.0456, 0.3503], ["O", 0.0417, 0.852, 0.5079], ["Zr", 0.3017, 0.4174, 0.7123], ["Zr", 0.0217, 0.5356, 0.6323], ["O", 0.0635, 0.1797, 0.1649], ["N", 0.5064, 0.8802, 0.3439], ["N", 0.8245, 0.5086, 0.0956], ["N", 0.599, 0.995, 0.9635], ["Zr", 0.0581, 0.3054, 0.8195], ["Nb", 0.8244, 0.7516, 0.7586], ["O", 0.1202, 0.9826, 0.722], ["O", 0.9095, 0.8102, 0.3352], ["Nb", 0.0291, 0.6942, 0.4094], ["O", 0.4877, 0.7007, 0.8144], ["Zr", 0.3178, 0.6317, 0.4629], ["Nb", 0.3599, 0.1075, 0.6178], ["O", 0.7988, 0.1144, 0.9973], ["Nb", 0.7457, 0.0003, 0.8816], ["Nb", 0.2259, 0.9615, 0.8714], ["Nb", 0.7502, 0.3775, 0.1619], ["N", 0.6696, 0.3285, 0.5837], ["N", 0.3944, 0.5909, 0.3018], ["N", 0.953, 0.3448, 0.9719], ["O", 0.1437, 0.6315, 0.5224], ["Nb", 0.9528, 0.1918, 0.0357], ["O", 0.4572, 0.1655, 0.1395], ["N", 0.9555, 0.9762, 0.1156], ["Zr", 0.7829, 0.4517, 0.4861], ["N", 0.6812, 0.9621, 0.2002], ["N", 0.6581, 0.8624, 0.7875], ["O", 0.3743, 0.8907, 0.895], ["O", 0.8705, 0.8714, 0.8891], ["Nb", 0.5386, 0.5074, 0.3047], ["O", 0.6601, 0.2848, 0.0642], ["O", 0.2898, 0.2474, 0.3274], ["O", 0.5822, 0.7463, 0.0271], ["O", 0.5002, 0.9965, 0.6315], ["O", 0.3021, 0.0085, 0.2505], ["O", 0.1349, 0.3914, 0.6346], ["O", 0.882, 0.4373, 0.6315], ["Zr", 0.6245, 0.1166, 0.1022], ["O", 0.8386, 0.7672, 0.1118], ["O", 0.4519, 0.7174, 0.5478], ["N", 0.3988, 0.268, 0.6045], ["O", 0.207, 0.026, 0.013], ["O", 0.9638, 0.6889, 0.7139]]}, "structure_after_r2scan": {"lattice_angstrom": [[11.269, -0.114, 0.048], [-0.114, 11.279, -0.025], [0.048, -0.025, 11.739]], "sites_fractional": [["O", 0.6533, 0.6696, 0.2677], ["Nb", 0.4245, 0.2, 0.3049], ["Nb", 0.1073, 0.0003, 0.5749], ["O", 0.3121, 0.087, 0.7759], ["Nb", 0.3405, 0.9187, 0.384], ["N", 0.9055, 0.5912, 0.4734], ["O", 0.6155, 0.1603, 0.2822], ["Nb", 0.5269, 0.8469, 0.9036], ["O", 0.2401, 0.5893, 0.7714], ["O", 0.8824, 0.6691, 0.9096], ["Zr", 0.9603, 0.1882, 0.3316], ["N", 0.6876, 0.8579, 0.4879], ["O", 0.8683, 0.2506, 0.1836], ["O", 0.8315, 0.8756, 0.6508], ["O", 0.2777, 0.9416, 0.5372], ["Zr", 0.5437, 0.6579, 0.6924], ["O", 0.7196, 0.6351, 0.7134], ["O", 0.4848, 0.4911, 0.6878], ["Zr", 0.5844, 0.7362, 0.412], ["O", 0.1197, 0.8257, 0.1471], ["N", 0.254, 0.7797, 0.3448], ["Nb", 0.6302, 0.0162, 0.3635], ["N", 0.6057, 0.5381, 0.4655], ["O", 0.3155, 0.4673, 0.5221], ["N", 0.0862, 0.6249, 0.021], ["O", 0.7026, 0.0762, 0.5131], ["O", 0.0775, 0.1335, 0.913], ["O", 0.0804, 0.6056, 0.2816], ["O", 0.9504, 0.0724, 0.5432], ["O", 0.4562, 0.092, 0.4274], ["Zr", 0.1365, 0.0041, 0.1926], ["Zr", 0.8704, 0.919, 0.4782], ["Zr", 0.2612, 0.7102, 0.8978], ["N", 0.4985, 0.3473, 0.3682], ["O", 0.8235, 0.0267, 0.3422], ["O", 0.0602, 0.3147, 0.4017], ["O", 0.001, 0.4784, 0.8059], ["Zr", 0.213, 0.6831, 0.1841], ["O", 0.245, 0.3317, 0.8331], ["Nb", 0.9674, 0.523, 0.963], ["O", 0.5989, 0.486, 0.1427], ["O", 0.9476, 0.218, 0.7265], ["N", 0.728, 0.0842, 0.7298], ["N", 0.2001, 0.1474, 0.5578], ["Zr", 0.2075, 0.3118, 0.4851], ["Nb", 0.5244, 0.3859, 0.5427], ["N", 0.1298, 0.8432, 0.8973], ["O", 0.323, 0.6815, 0.0513], ["Zr", 0.6976, 0.6427, 0.1046], ["Nb", 0.8381, 0.9083, 0.2059], ["O", 0.838, 0.2637, 0.4361], ["Zr", 0.9909, 0.7993, 0.0063], ["Zr", 0.8239, 0.2113, 0.6077], ["O", 0.7416, 0.4291, 0.2981], ["Nb", 0.6494, 0.9591, 0.6369], ["O", 0.0601, 0.0378, 0.3462], ["O", 0.0363, 0.8479, 0.5101], ["Zr", 0.3036, 0.4367, 0.7162], ["Zr", 0.0107, 0.5278, 0.6284], ["O", 0.0774, 0.1759, 0.1685], ["N", 0.5046, 0.8852, 0.3474], ["N", 0.8229, 0.5041, 0.0669], ["N", 0.5996, 0.9983, 0.9559], ["Zr", 0.0687, 0.3012, 0.8145], ["Nb", 0.8335, 0.7506, 0.7602], ["O", 0.1077, 0.9872, 0.7251], ["O", 0.9051, 0.8087, 0.3371], ["Nb", 0.0186, 0.6882, 0.4076], ["O", 0.4462, 0.6954, 0.8251], ["Zr", 0.312, 0.6328, 0.4588], ["Nb", 0.3581, 0.1132, 0.6256], ["O", 0.8221, 0.1308, 0.9701], ["Nb", 0.7523, 0.0186, 0.8756], ["Nb", 0.2092, 0.9946, 0.8867], ["Nb", 0.7554, 0.3734, 0.1462], ["N", 0.6655, 0.3252, 0.5781], ["N", 0.4013, 0.5874, 0.3119], ["N", 0.9933, 0.3413, 0.984], ["O", 0.135, 0.6232, 0.5183], ["Nb", 0.9783, 0.1853, 0.0373], ["O", 0.4413, 0.1645, 0.1475], ["N", 0.951, 0.9785, 0.1076], ["Zr", 0.7819, 0.4415, 0.4675], ["N", 0.6779, 0.9612, 0.195], ["N", 0.6299, 0.8451, 0.7713], ["O", 0.3574, 0.8848, 0.892], ["O", 0.858, 0.885, 0.8829], ["Nb", 0.5426, 0.4977, 0.3034], ["O", 0.6589, 0.271, 0.0597], ["O", 0.2802, 0.2653, 0.332], ["O", 0.5972, 0.7403, 0.0037], ["O", 0.4924, 0.9986, 0.6322], ["O", 0.2983, 0.0276, 0.2729], ["O", 0.1354, 0.3905, 0.6434], ["O", 0.8849, 0.403, 0.6073], ["Zr", 0.6022, 0.1107, 0.1051], ["O", 0.8408, 0.7585, 0.1208], ["O", 0.4511, 0.712, 0.5465], ["N", 0.3974, 0.2744, 0.6135], ["O", 0.2289, 0.0283, 0.0374], ["O", 0.9658, 0.6875, 0.6988]]}, "run_times": ["r²SCAN and HSE06 on the channel in our DFT code, 2 runs (3 to 12 atoms): 24 to 45 s each on 16 vCPUs (AMD EPYC, Intel Xeon).", "melt, quench and vibrations of the glass with PET-MAD, 6 runs (101 atoms): 1,471 to 3,587 s each on 4 vCPUs (AMD EPYC).", "r²SCAN relaxation of the glass in our DFT code, 6 runs (101 atoms): 143 to 1,300 s each on 16 vCPUs (AMD EPYC, Intel Xeon).", "levels of the glass in our DFT code, once with HSE06 and twice with dielectric-dependent PBE0, 6 runs (101 atoms): 214 to 503 s each on 16 vCPUs (AMD EPYC, Intel Xeon).", "melt and quench of the film with PET-MAD, 16 runs (130 atoms): 1,926 to 2,687 s each on 4 vCPUs (AMD EPYC).", "relaxation of the sheet on the film with PET-MAD and D3, 16 runs (166 atoms): 415 to 777 s each on 4 vCPUs (AMD EPYC).", "r²SCAN+rVV10 relaxation of the stack in our DFT code, 16 runs (166 atoms): 71 to 178 s each on 16 vCPUs (AMD EPYC, Intel Xeon)."]}